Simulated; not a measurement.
{"formula": "Zr2TaNi", "space_group": "P4/mmm", "property": "plasma frequency and Fermi velocity", "method": {"name": "r²SCAN", "program": "The DFT code and BoltzTraP2 26.3.1", "known_error": "In our tests on 28 metals, its plasma frequencies missed the measured ones by 13% in the median and were mostly too high, most of all in the magnets Fe and FeSn, at 1.7 and 2.6 times the measured."}, "notes": ["BoltzTraP2 interpolated the bands from 4464 irreducible k-points. The sums over the Fermi surface are at 300 K, without spin–orbit coupling. The plasma frequency is Drude's, unscreened. All electrons are taken to have one mean free path λ, which isn't calculated. Correlations that make electrons heavier are left out."], "structure": {"cell": {"a": 3.109, "c": 7.621}, "sites": [["Zr", "2g", 0, 0, 0.2778], ["Ta", "1c", 0.5, 0.5, 0], ["Ni", "1d", 0.5, 0.5, 0.5]], "relaxed_in": "r²SCAN", "starting_structure": "a calculated one from the Alexandria database"}, "values": {"plasma_frequency_eV": 3.8, "rms_fermi_velocity_1e5_m_per_s": 3.63, "resistivity_times_mean_free_path_1e-16_ohm_m2": 13.8, "lowest_plasma_frequency_eV": 3.4, "highest_plasma_frequency_eV": 3.98, "resistivity_times_mean_free_path_along_best_axis_1e-16_ohm_m2": 12.6, "resistivity_times_mean_free_path_along_worst_axis_1e-16_ohm_m2": 16.8}, "ground_state": {"method": "r²SCAN", "program": "dft", "energy_above_hull_meV_per_atom": 129, "magnetic_order": "none"}, "notes_on_the_results": {"notes": ["The plasma frequency is 3.98 eV in the ab plane and 3.40 along c, with a root mean square of 3.80. On their own k-mesh, these sums have 0.77 states per eV and atom at the Fermi level.", "The resistivity times λ is 12.6 × 10⁻¹⁶ Ω m² in the ab plane and 16.8 along c, with a harmonic mean of 13.8."]}, "run_times": {"this_property": ["r²SCAN single point with band energies, 7 runs (4 atoms, 588 k-points): from 12 s (bands at 105 k-points) to 22 s (bands at 320 k-points) on 4 vCPUs (Intel Xeon), summing to 2.2 min.", "r²SCAN single point with band energies, 3 runs (4 atoms, 588 k-points): from 8 s (bands at 2,232 k-points) to 23 s (bands at 1,650 k-points) on 16 vCPUs, summing to 46 s.", "BoltzTraP2, band interpolation and Boltzmann transport, 4 runs (4 atoms, 5 bands): from 4 s (105 irreducible k-points) to 21 s (1,650 irreducible k-points) on 4 vCPUs (AMD EPYC), summing to 36 s.", "BoltzTraP2, band interpolation and Boltzmann transport (4 atoms, 5 bands, 4,464 irreducible k-points): 94 s on 32 vCPUs (AMD EPYC).", "Together these used 73 vCPU-minutes."]}}